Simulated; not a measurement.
{"formula": "Sb2S3", "space_group": "Pnma", "property": "second-order optical susceptibility", "method": {"name": "the symmetry of the structure as r²SCAN+rVV10 relaxed it, within 0.03 Å", "program": "our DFT code", "known_error": "It is exact for that structure, but the relaxation can lose a weak distortion, and can't find one that the starting structure's symmetry forbids."}, "notes": ["The values leave out spin–orbit coupling.", "The remaining notes are on the crystal's structure and ground state.", "The gap in r²SCAN+rVV10 is typically 20 to 30% too narrow, by our tests."], "caution": "The crystal's structure or ground state is in some doubt; see the notes after the results.", "structure": {"cell": {"a": 11.479, "b": 3.842, "c": 11.214}, "sites": [["Sb", "4c", 0.0289, 0.25, 0.1732], ["Sb", "4c", 0.3526, 0.25, 0.965], ["S", "4c", 0.0496, 0.25, 0.6223], ["S", "4c", 0.2046, 0.25, 0.3091], ["S", "4c", 0.376, 0.25, 0.5608]], "relaxed_in": "r²SCAN+rVV10", "starting_structure": "a calculated one from the Materials Project"}, "values": {"powder_d_pm_per_V": 0.0, "largest_d_with_pump_and_harmonic_polarised_alike_pm_per_V": 0.0}, "ground_state": {"method": "r²SCAN+rVV10", "program": "our DFT code", "energy_above_hull_meV_per_atom": 0, "magnetic_order": "none"}, "notes_on_the_results": {"notes": ["It is zero, since the crystal has an inversion centre.", "The remaining notes are on the crystal's structure and ground state.", "The crystal's relaxation began in space group Pmn2_1 with 20 atoms in the primitive cell, and ended within 0.03 Å of the higher symmetry of space group Pnma.", "Only estimates put some other structures of this formula higher, so one may still be lower. They rest partly on a stored DFT result in ABINIT's r²SCAN, shifted by a fit to the scale of our DFT code's r²SCAN+rVV10, and partly on a structure that a learned potential relaxed, and DFT didn't."]}}